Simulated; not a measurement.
{"material": "amorphous SiO₂/largely crystalline HfO₂ with an oxide layer of 75% Lu and 25% Gd", "family": "dipole layers between amorphous silica and largely crystalline hafnia", "design": {"dopant": "Lu", "codopant": "Gd", "share": 25}, "added_cations_1e14_per_cm2": {"Gd": 1.81, "Lu": 5.44}, "method": "Learned potentials made this structure. NEP89 quenched the two films, and PET-MAD relaxed them, and then, with every mass set to 25 u, melted the middle of the stack at 5000 K, held it at 3200 K for 4.5 ps, cooled it to 1400 K in 9 ps and then to 100 K, and relaxed it. r²SCAN in VASP at 420 eV (PAW, Γ point, dipole correction) then relaxed it for up to 12 steps, towards 0.12 eV/Å. Atoms tagged 0 stayed where the potentials put them, and those tagged 2 moved as one body. A threshold shift is the vacuum step of a blank, which is the same stack with a layer of HfO₂, less this stack's. The learned potential is poor for open 4f shells, so it melted Y in place of Gd, and only the DFT relaxation tells the two apart. There Gd is trivalent, with its 4f electrons held in the core, so their levels are left out of the gap. Our DFT code has no PAW file of Eu, Gd or Yb with 4f in the core, so VASP calculated these cells. The undoped ones are our DFT code's.", "check_against_measurements": "This method missed its check: for six elements, differences between mean shifts were 0.32 V off, where 0.25 was allowed and predicting no change gives 0.44. That supports a large change's direction, and not its size. The other quantities are unchecked. Measured with Gd alone, in other stacks: about −0.35 V from a cap of unknown dose, though +0.11 V without the gate's silicon overlayer (Caraveo-Frescas et al., Applied Physics Letters, 2012). No measured shift was compared for Lu.", "limits": "There is no silicon channel, gate metal or fixed charge, and the layer was put at the interface by hand. The potentials have no explicit long-range electrostatics. PET-MAD's energies favour large dipoles more than r²SCAN's do, so it probably exaggerates differences between layers. The slab's free faces can set its gap. The melt's height is fixed by an assumed volume for each oxide, which the added thickness mostly repeats.", "note": "This is one small glass. Its step scatters from glass to glass by 0.6 to 1.2 V, depending on the layer, so only the mean of many is a prediction. A state's shares are of its weight inside VASP's PAW spheres, and another division would give other shares.", "zero_of_the_shifts": "The blank only adds HfO₂ to HfO₂, which should shift nothing, yet its vacuum step lies 0.26 ± 0.05 V from that of the stack with no layer, for an unknown cause. So the zero of these shifts is unsure by about that much, and those from the blank were mostly more negative than the measured ones.", "threshold_shift_of_all_cells_V": {"mean": -0.373, "standard_error": 0.072, "cells": 128, "mean_from_the_stack_with_no_layer": -0.108}, "r2SCAN": {"vacuum_step_hafnia_less_silica_eV": -0.943, "slab_gap_eV": 4.343, "highest_filled_state_shares": {"Si": 0.0, "O": 0.92, "Hf": 0.06, "Lu": 0.01, "Gd": 0.0}, "lowest_empty_state_shares": {"Si": 0.02, "O": 0.2, "Hf": 0.55, "Lu": 0.15, "Gd": 0.09}, "threshold_shift_V": -0.305, "largest_force_left_eV_per_angstrom": 0.434, "dopants": {"Gd": {"effective_coordination_number": 5.68, "oxygen_bond_angstrom": 2.28, "share_of_its_oxygens_on_Si": 0.46, "share_of_its_oxygens_on_Hf": 0.69}, "Lu": {"effective_coordination_number": 4.76, "oxygen_bond_angstrom": 2.147, "share_of_its_oxygens_on_Si": 0.42, "share_of_its_oxygens_on_Hf": 0.65}}, "Si_O_Si_bridges": 40, "oxygens_on_one_Si": 15, "O_O_bonds": 0}, "structure_from_the_learned_potentials": {"cell_angstrom": [10.5, 10.5, 29.0], "elements": "Si O O O O O O Si O Si O O Si O Si Si O O O O O O O Si O Si Si Si O Si O O Si O Si O O O Si Si O O O O O O Si Si O O O O O O Si Si O O O O O Si Si O O O O Si O Si O Si Hf O O Hf O O Hf Hf Hf O O Hf O O Hf O O O O O O Hf Hf O O Hf O O O O O O O O Hf O O Hf O O Hf Hf O O Hf O O O O O O Hf O Hf O O O Hf O O O Hf Hf Hf Hf O O O O O Hf Hf O Lu O O O O O O Lu Lu O O Lu Gd O O O Gd Lu Lu", "tags": "11101010101011101001100101010110001111101001011000011100110100110100000121111222111222112121221211121112111222122122121122212111121221212121222211111111111111111111", "positions_angstrom": [[5.424, 8.076, 14.538], [2.719, 10.272, 11.185], [6.964, 1.789, 17.908], [4.388, 4.452, 6.116], [2.505, 7.838, 11.904], [7.135, 4.186, 6.049], [1.2, 1.689, 11.688], [8.097, 5.47, 6.424], [3.718, 1.884, 12.506], [2.338, 1.19, 5.86], [6.625, 1.557, 9.847], [5.652, 2.505, 7.493], [5.766, 7.433, 9.662], [7.091, 6.51, 9.869], [7.643, 2.42, 10.863], [0.326, 8.301, 8.485], [10.262, 6.556, 11.467], [5.387, 7.601, 8.093], [7.51, 8.94, 7.027], [9.599, 7.524, 16.196], [3.89, 8.57, 14.607], [2.685, 3.723, 7.828], [7.8, 0.941, 7.617], [0.158, 2.682, 10.834], [9.202, 10.196, 5.472], [6.902, 8.999, 11.88], [0.176, 9.542, 5.803], [10.112, 5.349, 12.579], [9.549, 5.746, 5.723], [2.83, 1.38, 11.312], [0.301, 9.17, 11.578], [5.148, 8.707, 5.832], [6.307, 1.23, 8.265], [0.181, 9.492, 7.417], [1.888, 8.911, 10.966], [6.18, 8.822, 15.756], [9.572, 8.214, 9.499], [4.457, 6.721, 10.369], [7.361, 5.086, 9.153], [5.132, 10.328, 6.088], [7.277, 2.553, 12.462], [1.743, 5.409, 5.888], [5.978, 4.854, 8.33], [0.1, 4.048, 11.674], [0.517, 6.892, 7.695], [3.233, 1.938, 9.818], [4.431, 5.721, 11.615], [0.481, 6.482, 6.121], [0.49, 7.967, 5.335], [2.345, 2.781, 5.403], [3.814, 0.568, 5.543], [6.101, 8.812, 10.457], [1.652, 8.575, 9.401], [9.22, 1.91, 10.8], [2.765, 4.144, 6.258], [6.256, 7.944, 6.763], [7.754, 3.898, 10.151], [7.954, 0.477, 16.019], [8.501, 5.274, 8.0], [5.738, 4.887, 11.728], [6.557, 0.323, 5.425], [7.849, 10.387, 6.356], [10.028, 8.928, 15.503], [8.276, 8.152, 11.816], [1.267, 0.123, 5.231], [0.844, 2.709, 9.358], [5.297, 0.058, 7.714], [2.272, 2.344, 8.573], [1.971, 1.234, 7.444], [5.749, 4.013, 6.939], [7.004, 6.656, 6.144], [9.674, 7.993, 11.106], [9.941, 2.077, 23.334], [9.911, 10.319, 19.416], [3.985, 2.414, 19.184], [0.418, 5.647, 19.682], [6.686, 3.797, 19.843], [3.543, 3.826, 23.761], [2.101, 7.324, 22.239], [4.692, 5.574, 23.327], [2.101, 2.069, 19.263], [4.733, 7.616, 19.135], [4.0, 0.522, 16.16], [9.939, 5.576, 23.343], [5.941, 5.575, 21.742], [5.983, 0.324, 23.708], [2.218, 10.211, 16.327], [1.633, 3.638, 15.732], [8.791, 7.327, 23.769], [7.103, 0.349, 20.194], [8.795, 0.333, 23.769], [1.688, 1.362, 17.428], [8.792, 3.825, 23.764], [4.69, 9.071, 23.333], [0.878, 9.092, 19.629], [0.691, 9.069, 21.757], [5.959, 1.125, 14.7], [7.82, 0.869, 13.983], [9.476, 4.002, 15.998], [0.734, 3.828, 23.707], [6.738, 5.647, 17.663], [5.146, 10.498, 18.546], [1.584, 3.875, 20.037], [3.219, 9.073, 21.945], [7.153, 7.241, 20.019], [7.478, 9.201, 18.083], [2.96, 6.928, 18.17], [8.47, 2.077, 21.945], [0.735, 0.326, 23.707], [7.356, 7.326, 22.236], [2.109, 8.842, 17.892], [3.543, 7.324, 23.76], [9.942, 9.075, 23.344], [5.795, 5.694, 19.498], [8.469, 9.078, 21.958], [3.215, 5.574, 21.944], [8.786, 0.422, 17.954], [0.698, 2.075, 21.752], [1.282, 5.804, 17.928], [1.989, 7.211, 20.085], [0.689, 5.579, 21.756], [3.222, 2.073, 21.951], [5.984, 3.831, 23.708], [5.823, 1.874, 19.582], [3.544, 0.322, 23.764], [6.094, 9.084, 19.585], [4.183, 5.256, 18.404], [1.719, 1.011, 14.79], [5.249, 3.732, 15.02], [7.357, 0.327, 22.241], [10.053, 7.562, 19.396], [8.468, 5.577, 21.954], [5.983, 7.321, 23.703], [0.257, 2.307, 15.937], [7.354, 3.827, 22.236], [5.984, 0.112, 16.567], [4.69, 2.074, 23.34], [2.07, 0.279, 20.142], [5.944, 2.081, 21.757], [9.726, 2.179, 17.79], [0.733, 7.326, 23.717], [5.944, 9.07, 21.75], [2.105, 3.824, 22.235], [2.106, 0.323, 22.237], [8.641, 5.16, 13.157], [3.992, 2.056, 14.567], [7.357, 10.477, 12.26], [9.696, 1.723, 14.162], [3.355, 5.482, 12.698], [3.054, 6.454, 16.162], [10.307, 10.107, 16.644], [5.704, 6.454, 14.665], [0.516, 5.423, 15.927], [6.724, 4.496, 13.477], [5.973, 8.382, 13.031], [1.094, 8.867, 14.88], [0.446, 0.188, 13.324], [8.141, 3.733, 17.725], [9.247, 9.579, 14.21], [9.202, 5.181, 18.848], [0.62, 5.78, 13.805], [2.462, 7.126, 13.881], [4.894, 5.334, 16.269], [8.436, 7.2, 18.088]]}, "structure_after_r2SCAN": {"cell_angstrom": [10.5, 10.5, 29.0], "elements": "Si O O O O O O Si O Si O O Si O Si Si O O O O O O O Si O Si Si Si O Si O O Si O Si O O O Si Si O O O O O O Si Si O O O O O O Si Si O O O O O Si Si O O O O Si O Si O Si Hf O O Hf O O Hf Hf Hf O O Hf O O Hf O O O O O O Hf Hf O O Hf O O O O O O O O Hf O O Hf O O Hf Hf O O Hf O O O O O O Hf O Hf O O O Hf O O O Hf Hf Hf Hf O O O O O Hf Hf O Lu O O O O O O Lu Lu O O Lu Gd O O O Gd Lu Lu", "tags": "11101010101011101001100101010110001111101001011000011100110100110100000121111222111222112121221211121112111222122122121122212111121221212121222211111111111111111111", "positions_angstrom": [[5.053, 8.245, 14.27], [2.626, 10.221, 11.235], [6.808, 1.547, 17.585], [4.388, 4.452, 6.116], [2.577, 7.74, 11.808], [7.135, 4.186, 6.049], [1.161, 1.65, 11.624], [8.097, 5.47, 6.424], [3.69, 1.845, 12.471], [2.338, 1.19, 5.86], [6.584, 1.499, 9.836], [5.652, 2.505, 7.493], [5.738, 7.351, 9.65], [7.076, 6.446, 9.893], [7.68, 2.3, 10.769], [0.326, 8.301, 8.485], [10.183, 6.455, 11.312], [5.387, 7.601, 8.093], [7.51, 8.94, 7.027], [9.464, 7.264, 15.89], [3.533, 8.836, 14.384], [2.685, 3.723, 7.828], [7.8, 0.941, 7.617], [0.129, 2.623, 10.761], [9.202, 10.196, 5.472], [6.896, 9.036, 11.762], [0.176, 9.542, 5.803], [9.982, 5.288, 12.451], [9.549, 5.746, 5.723], [2.788, 1.328, 11.296], [0.281, 9.01, 11.52], [5.148, 8.707, 5.832], [6.307, 1.23, 8.265], [0.181, 9.492, 7.417], [1.89, 8.82, 10.938], [5.742, 8.606, 15.69], [9.529, 8.218, 9.443], [4.446, 6.585, 10.298], [7.37, 5.04, 9.154], [5.132, 10.328, 6.088], [7.34, 2.442, 12.362], [1.743, 5.409, 5.888], [5.978, 4.854, 8.33], [-0.055, 3.952, 11.627], [0.517, 6.892, 7.695], [3.215, 1.881, 9.808], [4.258, 5.458, 11.416], [0.481, 6.482, 6.121], [0.49, 7.967, 5.335], [2.345, 2.781, 5.403], [3.814, 0.568, 5.543], [6.026, 8.746, 10.418], [1.667, 8.561, 9.362], [9.235, 1.79, 10.629], [2.765, 4.144, 6.258], [6.256, 7.944, 6.763], [7.757, 3.814, 10.109], [7.823, 0.154, 15.769], [8.501, 5.274, 8.0], [5.552, 4.6, 11.573], [6.557, 0.323, 5.425], [7.849, 10.387, 6.356], [9.919, 8.697, 15.255], [8.185, 8.052, 11.753], [1.267, 0.123, 5.231], [0.846, 2.737, 9.315], [5.297, 0.058, 7.714], [2.272, 2.344, 8.573], [1.971, 1.234, 7.444], [5.749, 4.013, 6.939], [7.004, 6.656, 6.144], [9.592, 7.91, 11.034], [9.817, 1.835, 22.958], [9.804, 10.141, 19.175], [3.88, 2.224, 18.838], [0.368, 5.435, 19.291], [6.588, 3.592, 19.476], [3.419, 3.584, 23.384], [1.976, 7.083, 21.862], [4.567, 5.332, 22.95], [2.001, 1.83, 18.943], [4.643, 7.386, 18.921], [3.932, 0.523, 15.96], [9.815, 5.334, 22.966], [5.817, 5.333, 21.366], [5.859, 0.082, 23.332], [2.268, 9.941, 15.927], [1.486, 3.54, 15.509], [8.667, 7.086, 23.393], [7.005, 0.132, 19.837], [8.67, 0.091, 23.392], [1.567, 1.148, 17.14], [8.668, 3.583, 23.388], [4.565, 8.83, 22.956], [0.761, 8.898, 19.256], [0.566, 8.828, 21.381], [5.922, 1.128, 14.528], [7.792, 0.696, 13.823], [9.29, 3.739, 15.59], [0.61, 3.586, 23.331], [6.704, 5.584, 17.333], [5.011, 10.282, 18.294], [1.464, 3.65, 19.666], [3.094, 8.831, 21.568], [7.074, 7.009, 19.684], [7.38, 8.974, 17.792], [2.907, 6.788, 17.899], [8.346, 1.836, 21.569], [0.61, 0.084, 23.331], [7.232, 7.085, 21.859], [2.063, 8.684, 17.573], [3.418, 7.082, 23.383], [9.817, 8.834, 22.968], [5.712, 5.492, 19.161], [8.345, 8.837, 21.582], [3.091, 5.333, 21.567], [8.682, 0.179, 17.7], [0.573, 1.833, 21.375], [1.295, 5.629, 17.582], [1.878, 7.001, 19.748], [0.565, 5.337, 21.379], [3.097, 1.832, 21.574], [5.859, 3.589, 23.331], [5.688, 1.657, 19.26], [3.419, 0.081, 23.387], [6.002, 8.863, 19.264], [4.185, 5.114, 17.955], [1.627, 0.838, 14.583], [5.262, 3.83, 14.816], [7.233, 0.086, 21.864], [9.971, 7.34, 19.07], [8.344, 5.336, 21.578], [5.858, 7.079, 23.327], [0.236, 2.108, 15.696], [7.23, 3.586, 21.859], [5.862, 0.004, 16.352], [4.565, 1.833, 22.963], [1.98, 0.031, 19.792], [5.819, 1.839, 21.38], [9.565, 1.952, 17.445], [0.609, 7.085, 23.34], [5.82, 8.829, 21.374], [1.981, 3.582, 21.858], [1.982, 0.082, 21.86], [8.476, 5.202, 12.969], [3.996, 2.077, 14.485], [7.526, 10.482, 11.963], [9.628, 1.515, 13.968], [3.02, 5.172, 12.285], [3.113, 6.536, 15.931], [10.133, 9.774, 16.487], [5.035, 6.63, 14.033], [0.208, 5.222, 15.76], [6.707, 4.244, 13.21], [5.935, 8.82, 13.038], [0.97, 8.674, 14.634], [0.382, 0.026, 13.14], [7.958, 3.511, 17.299], [9.155, 9.406, 13.982], [9.26, 4.996, 18.22], [0.466, 5.683, 13.696], [2.424, 6.843, 13.725], [4.975, 5.536, 15.927], [8.361, 7.022, 17.804]]}, "run_times": ["melt and quench of 2 cells with the learned potential PET-MAD, 64 runs (164 atoms): 4,223 to 5,994 s each on 4 vCPUs (AMD EPYC).", "r²SCAN relaxation in VASP, 128 runs (164 atoms): 2,207 to 19,687 s each on 16 vCPUs (AMD EPYC, Intel Xeon).", "HSE06 single point in VASP, 4 runs (164 atoms): 1,446 to 2,193 s each on 16 vCPUs (AMD EPYC)."]}